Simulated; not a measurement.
{"formula": "C14H10Br2CoN2S2", "space_group": "P2/c", "property": "magnetic ground state among collinear orders", "method": {"name": "r²SCAN+rVV10", "program": "dft", "known_error": "On insulators without a U in our tests, it told rightly whether a magnet has a net moment or is an antiferromagnet in 124 of 135, missed measured ordered moments by 0.4 μB on average, and gave an order to 9 of 22 that really have none. Its competing phases and elements may have used any of our builds. Put on one zero, their energies agreed within 0.13 meV per atom in nine of ten, but about one magnetic run in fifty ended in another state."}, "notes": ["The moments are spins alone, and a site's is that within a sphere whose radius is about 0.4 of its atom's shortest bond.", "Without a U, the gap in r²SCAN+rVV10 of a compound with moments on an open d shell can be several times too narrow."], "caution": "Some of these results are doubtful; see the notes after them.", "structure": {"cell": {"a": 7.593, "b": 6.947, "c": 15.485, "beta": 113.23}, "sites": [["N", "4g", 0.0936, 0.031, 0.362], ["H", "4g", 0.0672, 0.2213, 0.6949], ["H", "4g", 0.266, 0.382, 0.4181], ["H", "4g", 0.4274, 0.1301, 0.1644], ["H", "4g", 0.4237, 0.1957, 0.7975], ["H", "4g", 0.4893, 0.4499, 0.584], ["Co", "2e", 0, 0.2061, 0.25], ["C", "4g", 0.0354, 0.1458, 0.865], ["C", "4g", 0.2213, 0.09, 0.45], ["C", "4g", 0.262, 0.0522, 0.0199], ["C", "4g", 0.3027, 0.2726, 0.4722], ["C", "4g", 0.3923, 0.018, 0.1116], ["C", "4g", 0.4271, 0.3083, 0.5637], ["C", "4g", 0.4743, 0.1634, 0.6321], ["S", "4g", 0.1293, 0.2572, 0.972], ["Br", "4g", 0.2248, 0.4084, 0.2232]], "relaxed_in": "r²SCAN+rVV10", "starting_structure": "a measured one from the Crystallography Open Database"}, "values": {"magnetic_order": "antiferromagnetic", "kind_of_order_is_decided_in_this_method": true, "net_moment_μB_per_formula_unit": 0.0, "site_moments_μB": {"Co": [2.38, -2.38], "Br": [0.07, -0.07]}, "list_of_orders": [{"order": "the ground state's order (spins opposed in all of the Co–Co pairs at 6.95 Å, all at 7.59 Å and all at 8.25 Å)", "energy_meV_per_magnetic_atom": -1.3}, {"order": "spins opposed in none of the Co–Co pairs at 6.95 Å, all at 7.59 Å and all at 8.25 Å", "energy_meV_per_magnetic_atom": -1.2}, {"order": "spins opposed in all of the Co–Co pairs at 6.95 Å, all at 7.59 Å and half at 8.25 Å", "energy_meV_per_magnetic_atom": -1.2}, {"order": "spins opposed in none of the Co–Co pairs at 6.95 Å, all at 7.59 Å and half at 8.25 Å", "energy_meV_per_magnetic_atom": -1.2}, {"order": "parallel spins", "energy_meV_per_magnetic_atom": 0}]}, "ground_state": {"method": "r²SCAN+rVV10", "program": "dft", "energy_above_hull_meV_per_atom": 250}, "notes_on_the_results": {"notes": ["By their coarse meshes of k-points, the list's energies can be several meV off.", "Spins are opposed in all of the Co–Co pairs at 6.95 Å and in all at 7.59 Å. The spins form (110) layers 2.0 to 2.9 Å apart, two up and two down. With its spins parallel, the net moment is 3.00 μB per formula unit, which counts the spin outside the spheres too.", "This is the lowest state found from 13 collinear starts. The list's distances and energies, per Co, are from rougher runs with fewer k-points, on the structure relaxed from parallel spins. With the full k-points, and relaxed only where that promised a gain, this state lies 1.3 meV per Co below parallel spins. Relaxing this order promised next to no gain, so its structure is the one to which the parallel start relaxed. The list leaves out further states, from −1.2 up."]}}